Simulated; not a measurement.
{"series": "XPS shifts: perfect cells of amorphous In–Ga–Zn oxides with Ga:Zn = 1:1", "what_changes": "In's share of the cations, and the rate of cooling where the members' names differ in it", "about": "These values are gathered from the members' own records, and the series may have further members that aren't given here. A pair of members is compared in the methods that have both. The methods disagree on it if two put it in opposite orders, each by more than any stated margin, and it's otherwise too close to tell if one is within that margin. Signs are counted likewise. A percentage is null where the mean size is within the margin. Agreement between methods doesn't show that they're right.", "quantities": [{"quantity": "the standard deviation over a film of the Ga 2p shift of an atom drawn at random, with the hole, in eV", "methods_and_checks": ["Plane-wave PAW DFT in VASP 6.6.1, with the potentials In_d, Ga_d_GW, Zn, O and H, at 450 eV, in a periodic amorphous cell of about 72 metal atoms, made self-consistent at the one k-point (¼, ¼, ¼). Each run begins with a rough one in PBEsol, which in a charged cell gives a BRMIX warning, as it starts from neutral atoms. Every run is a single point at a structure that r²SCAN relaxed in our DFT code, in a cell that a learned potential had quenched. r²SCAN and LAK are meta-GGAs, and HSE06 is a screened hybrid. A shift is a core electron's binding energy, as XPS sees it, less its element's mean in the perfect cell. An initial-state shift has no hole, and is that of the depth of r²SCAN's 1s level, for the metals too. A shift with the hole comes from the cost in total energy of taking an electron from one atom's O 1s, In 3d, Ga 2p or Zn 2p shell and out of the cell, while the valence electrons relax, without spin, and the atoms and the other core electrons are held. That cost less the 1s level's depth is set against its mean over eight O, or two atoms of that metal, drawn at random from the perfect cell, and the difference is added to the initial-state shift. So a cell's drawn atoms of one element have the same mean shift in every method, and the methods' agreement on the metals is partly by construction. The crystals were relaxed in r²SCAN in VASP, and then run likewise. In, Ga and Zn count as bonded to O within 2.65, 2.35 and 2.5 Å, and to H within 2.45, 2.2 and 2.25, and H to O within 1.3. An initial-state shift can have the wrong sign beside a defect: in our first 450 or so defects, r²SCAN's hole added 0.4 to 1.0 eV at a hydroxyl, and took 0.3 to 1.0 eV from a metal with trapped electrons, 0.2 ± 0.1 from a hydride's metal and 0.1 ± 0.2 from an O beside a vacancy. Beside a charged defect that was alone, with no free carriers, the shifts would be roughly 0.2 eV higher for each positive charge and lower for each negative one, which can be 100% of them, and that isn't added. The few drawn atoms leave the zero of the shifts with a hole unsure by about 0.04 eV, or 8% of a shift of 0.5 eV. In five defects' cells, a cutoff of 600 eV or four k-points moved r²SCAN's shifts by at most 0.01 eV, or 2% of their mean size. Between gases, such shifts were within about 5% of those of PySCF with all electrons, though each metal had only two or three gases. No larger cell was tried, and no second code has repeated a film. Against hydroxyls' measured O 1s shifts in eight crystalline hydroxides and oxyhydroxides, r²SCAN's were 14% (0.16 eV) off on average, mostly too small, which passes our bar of 25%. LAK's and HSE06's were 12% off. In amorphous InGaZnO₄, ZnGa₂O₄ and ZnAl₂O₄, seven separations of O 1s from a metal's line, less the same in that metal's own oxide, were 92% (0.23 eV) off in r²SCAN, which misses that bar, though the sources themselves scatter by 0.1 to 0.3 eV. The shifts of metal–metal bonds in GaSe and InSe had the right sign and were 33% too small, but are too few for a test. No shift at a vacancy or a hydride was checked. The methods share their atoms, so they can agree on a difference that is only the sample's scatter."], "members": [{"member": "In:Ga:Zn = 0:1:1, cooled at 10 K/ps", "note": "Over 16 values, with a standard error of about 0.04.", "r²SCAN": 0.21, "LAK": 0.22, "HSE06": 0.22}, {"member": "In:Ga:Zn = 1:1:1, cooled at 10 K/ps", "note": "Over 16 values, with a standard error of about 0.05.", "r²SCAN": 0.25, "LAK": 0.26, "HSE06": 0.26}, {"member": "In:Ga:Zn = 2:1:1, cooled at 10 K/ps", "note": "Over 16 values, with a standard error of about 0.04.", "r²SCAN": 0.24, "LAK": 0.25, "HSE06": 0.25}, {"member": "In:Ga:Zn = 3:1:1, cooled at 10 K/ps", "note": "Over 16 values, with a standard error of about 0.04.", "r²SCAN": 0.23, "LAK": 0.25, "HSE06": 0.24}, {"member": "In:Ga:Zn = 4:1:1, cooled at 10 K/ps", "note": "Over 14 values, with a standard error of about 0.04.", "r²SCAN": 0.19, "LAK": 0.19, "HSE06": 0.19}, {"member": "In:Ga:Zn = 10:1:1, cooled at 30 K/ps", "note": "Over 14 values, with a standard error of about 0.04.", "r²SCAN": 0.2, "LAK": 0.2, "HSE06": 0.2}], "agreement": {"margin": 0.06, "all methods": {"on_each_member's_sign": {"agree": 6, "disagree": 0}, "on_each_pair's_order": {"agree": 0, "disagree": 0, "too_close_to_tell": 15}}, "LAK against r²SCAN": {"on_each_member's_sign": {"agree": 6, "disagree": 0}, "on_each_pair's_order": {"agree": 0, "disagree": 0, "too_close_to_tell": 15}, "mean_difference": 0.00833, "mean_absolute_difference_as_percent_of_the_mean_size": 3.8, "mean_absolute_difference_in_changes_between_members_as_percent_of_their_mean_size": null}, "HSE06 against r²SCAN": {"on_each_member's_sign": {"agree": 6, "disagree": 0}, "on_each_pair's_order": {"agree": 0, "disagree": 0, "too_close_to_tell": 15}, "mean_difference": 0.00667, "mean_absolute_difference_as_percent_of_the_mean_size": 3.0, "mean_absolute_difference_in_changes_between_members_as_percent_of_their_mean_size": null}}}, {"quantity": "the standard deviation over a film of the O 1s shift of an atom drawn at random, with the hole, in eV", "methods_and_checks": ["Plane-wave PAW DFT in VASP 6.6.1, with the potentials In_d, Ga_d_GW, Zn, O and H, at 450 eV, in a periodic amorphous cell of about 72 metal atoms, made self-consistent at the one k-point (¼, ¼, ¼). Each run begins with a rough one in PBEsol, which in a charged cell gives a BRMIX warning, as it starts from neutral atoms. Every run is a single point at a structure that r²SCAN relaxed in our DFT code, in a cell that a learned potential had quenched. r²SCAN and LAK are meta-GGAs, and HSE06 is a screened hybrid. A shift is a core electron's binding energy, as XPS sees it, less its element's mean in the perfect cell. An initial-state shift has no hole, and is that of the depth of r²SCAN's 1s level, for the metals too. A shift with the hole comes from the cost in total energy of taking an electron from one atom's O 1s, In 3d, Ga 2p or Zn 2p shell and out of the cell, while the valence electrons relax, without spin, and the atoms and the other core electrons are held. That cost less the 1s level's depth is set against its mean over eight O, or two atoms of that metal, drawn at random from the perfect cell, and the difference is added to the initial-state shift. So a cell's drawn atoms of one element have the same mean shift in every method, and the methods' agreement on the metals is partly by construction. The crystals were relaxed in r²SCAN in VASP, and then run likewise. In, Ga and Zn count as bonded to O within 2.65, 2.35 and 2.5 Å, and to H within 2.45, 2.2 and 2.25, and H to O within 1.3. An initial-state shift can have the wrong sign beside a defect: in our first 450 or so defects, r²SCAN's hole added 0.4 to 1.0 eV at a hydroxyl, and took 0.3 to 1.0 eV from a metal with trapped electrons, 0.2 ± 0.1 from a hydride's metal and 0.1 ± 0.2 from an O beside a vacancy. Beside a charged defect that was alone, with no free carriers, the shifts would be roughly 0.2 eV higher for each positive charge and lower for each negative one, which can be 100% of them, and that isn't added. The few drawn atoms leave the zero of the shifts with a hole unsure by about 0.04 eV, or 8% of a shift of 0.5 eV. In five defects' cells, a cutoff of 600 eV or four k-points moved r²SCAN's shifts by at most 0.01 eV, or 2% of their mean size. Between gases, such shifts were within about 5% of those of PySCF with all electrons, though each metal had only two or three gases. No larger cell was tried, and no second code has repeated a film. Against hydroxyls' measured O 1s shifts in eight crystalline hydroxides and oxyhydroxides, r²SCAN's were 14% (0.16 eV) off on average, mostly too small, which passes our bar of 25%. LAK's and HSE06's were 12% off. In amorphous InGaZnO₄, ZnGa₂O₄ and ZnAl₂O₄, seven separations of O 1s from a metal's line, less the same in that metal's own oxide, were 92% (0.23 eV) off in r²SCAN, which misses that bar, though the sources themselves scatter by 0.1 to 0.3 eV. The shifts of metal–metal bonds in GaSe and InSe had the right sign and were 33% too small, but are too few for a test. No shift at a vacancy or a hydride was checked. The methods share their atoms, so they can agree on a difference that is only the sample's scatter."], "members": [{"member": "In:Ga:Zn = 0:1:1, cooled at 10 K/ps", "note": "Over 64 values, with a standard error of about 0.03.", "r²SCAN": 0.35, "LAK": 0.35, "HSE06": 0.36}, {"member": "In:Ga:Zn = 1:1:1, cooled at 10 K/ps", "note": "Over 64 values, with a standard error of about 0.04.", "r²SCAN": 0.45, "LAK": 0.46, "HSE06": 0.47}, {"member": "In:Ga:Zn = 2:1:1, cooled at 10 K/ps", "note": "Over 64 values, with a standard error of about 0.03.", "r²SCAN": 0.37, "LAK": 0.38, "HSE06": 0.38}, {"member": "In:Ga:Zn = 3:1:1, cooled at 10 K/ps", "note": "Over 64 values, with a standard error of about 0.03.", "r²SCAN": 0.39, "LAK": 0.39, "HSE06": 0.4}, {"member": "In:Ga:Zn = 4:1:1, cooled at 10 K/ps", "note": "Over 56 values, with a standard error of about 0.03.", "r²SCAN": 0.36, "LAK": 0.36, "HSE06": 0.37}, {"member": "In:Ga:Zn = 10:1:1, cooled at 30 K/ps", "note": "Over 56 values, with a standard error of about 0.04.", "r²SCAN": 0.37, "LAK": 0.38, "HSE06": 0.38}], "agreement": {"margin": 0.06, "all methods": {"on_each_member's_sign": {"agree": 6, "disagree": 0}, "on_each_pair's_order": {"agree": 4, "disagree": 0, "too_close_to_tell": 11}}, "LAK against r²SCAN": {"on_each_member's_sign": {"agree": 6, "disagree": 0}, "on_each_pair's_order": {"agree": 4, "disagree": 0, "too_close_to_tell": 11}, "mean_difference": 0.005, "mean_absolute_difference_as_percent_of_the_mean_size": 1.3, "mean_absolute_difference_in_changes_between_members_as_percent_of_their_mean_size": null}, "HSE06 against r²SCAN": {"on_each_member's_sign": {"agree": 6, "disagree": 0}, "on_each_pair's_order": {"agree": 4, "disagree": 0, "too_close_to_tell": 11}, "mean_difference": 0.0117, "mean_absolute_difference_as_percent_of_the_mean_size": 3.1, "mean_absolute_difference_in_changes_between_members_as_percent_of_their_mean_size": null}}}, {"quantity": "the standard deviation over a film of the Zn 2p shift of an atom drawn at random, with the hole, in eV", "methods_and_checks": ["Plane-wave PAW DFT in VASP 6.6.1, with the potentials In_d, Ga_d_GW, Zn, O and H, at 450 eV, in a periodic amorphous cell of about 72 metal atoms, made self-consistent at the one k-point (¼, ¼, ¼). Each run begins with a rough one in PBEsol, which in a charged cell gives a BRMIX warning, as it starts from neutral atoms. Every run is a single point at a structure that r²SCAN relaxed in our DFT code, in a cell that a learned potential had quenched. r²SCAN and LAK are meta-GGAs, and HSE06 is a screened hybrid. A shift is a core electron's binding energy, as XPS sees it, less its element's mean in the perfect cell. An initial-state shift has no hole, and is that of the depth of r²SCAN's 1s level, for the metals too. A shift with the hole comes from the cost in total energy of taking an electron from one atom's O 1s, In 3d, Ga 2p or Zn 2p shell and out of the cell, while the valence electrons relax, without spin, and the atoms and the other core electrons are held. That cost less the 1s level's depth is set against its mean over eight O, or two atoms of that metal, drawn at random from the perfect cell, and the difference is added to the initial-state shift. So a cell's drawn atoms of one element have the same mean shift in every method, and the methods' agreement on the metals is partly by construction. The crystals were relaxed in r²SCAN in VASP, and then run likewise. In, Ga and Zn count as bonded to O within 2.65, 2.35 and 2.5 Å, and to H within 2.45, 2.2 and 2.25, and H to O within 1.3. An initial-state shift can have the wrong sign beside a defect: in our first 450 or so defects, r²SCAN's hole added 0.4 to 1.0 eV at a hydroxyl, and took 0.3 to 1.0 eV from a metal with trapped electrons, 0.2 ± 0.1 from a hydride's metal and 0.1 ± 0.2 from an O beside a vacancy. Beside a charged defect that was alone, with no free carriers, the shifts would be roughly 0.2 eV higher for each positive charge and lower for each negative one, which can be 100% of them, and that isn't added. The few drawn atoms leave the zero of the shifts with a hole unsure by about 0.04 eV, or 8% of a shift of 0.5 eV. In five defects' cells, a cutoff of 600 eV or four k-points moved r²SCAN's shifts by at most 0.01 eV, or 2% of their mean size. Between gases, such shifts were within about 5% of those of PySCF with all electrons, though each metal had only two or three gases. No larger cell was tried, and no second code has repeated a film. Against hydroxyls' measured O 1s shifts in eight crystalline hydroxides and oxyhydroxides, r²SCAN's were 14% (0.16 eV) off on average, mostly too small, which passes our bar of 25%. LAK's and HSE06's were 12% off. In amorphous InGaZnO₄, ZnGa₂O₄ and ZnAl₂O₄, seven separations of O 1s from a metal's line, less the same in that metal's own oxide, were 92% (0.23 eV) off in r²SCAN, which misses that bar, though the sources themselves scatter by 0.1 to 0.3 eV. The shifts of metal–metal bonds in GaSe and InSe had the right sign and were 33% too small, but are too few for a test. No shift at a vacancy or a hydride was checked. The methods share their atoms, so they can agree on a difference that is only the sample's scatter."], "members": [{"member": "In:Ga:Zn = 0:1:1, cooled at 10 K/ps", "note": "Over 16 values, with a standard error of about 0.07.", "r²SCAN": 0.41, "LAK": 0.42, "HSE06": 0.43}, {"member": "In:Ga:Zn = 1:1:1, cooled at 10 K/ps", "note": "Over 16 values, with a standard error of about 0.06.", "r²SCAN": 0.32, "LAK": 0.34, "HSE06": 0.33}, {"member": "In:Ga:Zn = 2:1:1, cooled at 10 K/ps", "note": "Over 16 values, with a standard error of about 0.05.", "r²SCAN": 0.29, "LAK": 0.29, "HSE06": 0.29}, {"member": "In:Ga:Zn = 3:1:1, cooled at 10 K/ps", "note": "Over 16 values, with a standard error of about 0.06.", "r²SCAN": 0.32, "LAK": 0.32, "HSE06": 0.33}, {"member": "In:Ga:Zn = 4:1:1, cooled at 10 K/ps", "note": "Over 14 values, with a standard error of about 0.04.", "r²SCAN": 0.22, "LAK": 0.22, "HSE06": 0.23}, {"member": "In:Ga:Zn = 10:1:1, cooled at 30 K/ps", "note": "Over 14 values, with a standard error of about 0.05.", "r²SCAN": 0.27, "LAK": 0.28, "HSE06": 0.27}], "agreement": {"margin": 0.1, "all methods": {"on_each_member's_sign": {"agree": 6, "disagree": 0}, "on_each_pair's_order": {"agree": 3, "disagree": 0, "too_close_to_tell": 12}}, "LAK against r²SCAN": {"on_each_member's_sign": {"agree": 6, "disagree": 0}, "on_each_pair's_order": {"agree": 3, "disagree": 0, "too_close_to_tell": 12}, "mean_difference": 0.00667, "mean_absolute_difference_as_percent_of_the_mean_size": 2.2, "mean_absolute_difference_in_changes_between_members_as_percent_of_their_mean_size": null}, "HSE06 against r²SCAN": {"on_each_member's_sign": {"agree": 6, "disagree": 0}, "on_each_pair's_order": {"agree": 3, "disagree": 0, "too_close_to_tell": 12}, "mean_difference": 0.00833, "mean_absolute_difference_as_percent_of_the_mean_size": 2.7, "mean_absolute_difference_in_changes_between_members_as_percent_of_their_mean_size": null}}}, {"quantity": "the mean over a film of the binding energy of O 1s less Ga 2p's, less the same in crystalline β-Ga₂O₃, in eV", "methods_and_checks": ["Plane-wave PAW DFT in VASP 6.6.1, with the potentials In_d, Ga_d_GW, Zn, O and H, at 450 eV, in a periodic amorphous cell of about 72 metal atoms, made self-consistent at the one k-point (¼, ¼, ¼). Each run begins with a rough one in PBEsol, which in a charged cell gives a BRMIX warning, as it starts from neutral atoms. Every run is a single point at a structure that r²SCAN relaxed in our DFT code, in a cell that a learned potential had quenched. r²SCAN and LAK are meta-GGAs, and HSE06 is a screened hybrid. A shift is a core electron's binding energy, as XPS sees it, less its element's mean in the perfect cell. An initial-state shift has no hole, and is that of the depth of r²SCAN's 1s level, for the metals too. A shift with the hole comes from the cost in total energy of taking an electron from one atom's O 1s, In 3d, Ga 2p or Zn 2p shell and out of the cell, while the valence electrons relax, without spin, and the atoms and the other core electrons are held. That cost less the 1s level's depth is set against its mean over eight O, or two atoms of that metal, drawn at random from the perfect cell, and the difference is added to the initial-state shift. So a cell's drawn atoms of one element have the same mean shift in every method, and the methods' agreement on the metals is partly by construction. The crystals were relaxed in r²SCAN in VASP, and then run likewise. In, Ga and Zn count as bonded to O within 2.65, 2.35 and 2.5 Å, and to H within 2.45, 2.2 and 2.25, and H to O within 1.3. An initial-state shift can have the wrong sign beside a defect: in our first 450 or so defects, r²SCAN's hole added 0.4 to 1.0 eV at a hydroxyl, and took 0.3 to 1.0 eV from a metal with trapped electrons, 0.2 ± 0.1 from a hydride's metal and 0.1 ± 0.2 from an O beside a vacancy. Beside a charged defect that was alone, with no free carriers, the shifts would be roughly 0.2 eV higher for each positive charge and lower for each negative one, which can be 100% of them, and that isn't added. The few drawn atoms leave the zero of the shifts with a hole unsure by about 0.04 eV, or 8% of a shift of 0.5 eV. In five defects' cells, a cutoff of 600 eV or four k-points moved r²SCAN's shifts by at most 0.01 eV, or 2% of their mean size. Between gases, such shifts were within about 5% of those of PySCF with all electrons, though each metal had only two or three gases. No larger cell was tried, and no second code has repeated a film. Against hydroxyls' measured O 1s shifts in eight crystalline hydroxides and oxyhydroxides, r²SCAN's were 14% (0.16 eV) off on average, mostly too small, which passes our bar of 25%. LAK's and HSE06's were 12% off. In amorphous InGaZnO₄, ZnGa₂O₄ and ZnAl₂O₄, seven separations of O 1s from a metal's line, less the same in that metal's own oxide, were 92% (0.23 eV) off in r²SCAN, which misses that bar, though the sources themselves scatter by 0.1 to 0.3 eV. The shifts of metal–metal bonds in GaSe and InSe had the right sign and were 33% too small, but are too few for a test. No shift at a vacancy or a hydride was checked. The methods share their atoms, so they can agree on a difference that is only the sample's scatter."], "members": [{"member": "In:Ga:Zn = 0:1:1, cooled at 10 K/ps", "note": "Over 8 values, with a standard error of about 0.02.", "r²SCAN": -0.11, "LAK": -0.09, "HSE06": -0.13}, {"member": "In:Ga:Zn = 1:1:1, cooled at 10 K/ps", "note": "Over 8 values, with a standard error of about 0.03.", "r²SCAN": -0.25, "LAK": -0.24, "HSE06": -0.25}, {"member": "In:Ga:Zn = 2:1:1, cooled at 10 K/ps", "note": "Over 8 values, with a standard error of about 0.03.", "r²SCAN": -0.37, "LAK": -0.36, "HSE06": -0.36}, {"member": "In:Ga:Zn = 3:1:1, cooled at 10 K/ps", "note": "Over 8 values, with a standard error of about 0.01.", "r²SCAN": -0.41, "LAK": -0.39, "HSE06": -0.4}, {"member": "In:Ga:Zn = 4:1:1, cooled at 10 K/ps", "note": "Over 7 values, with a standard error of about 0.03.", "r²SCAN": -0.44, "LAK": -0.43, "HSE06": -0.43}, {"member": "In:Ga:Zn = 10:1:1, cooled at 30 K/ps", "note": "Over 7 values, with a standard error of about 0.03.", "r²SCAN": -0.47, "LAK": -0.45, "HSE06": -0.45}], "agreement": {"margin": 0.05, "all methods": {"on_each_member's_sign": {"agree": 6, "disagree": 0}, "on_each_pair's_order": {"agree": 11, "disagree": 0, "too_close_to_tell": 4}}, "LAK against r²SCAN": {"on_each_member's_sign": {"agree": 6, "disagree": 0}, "on_each_pair's_order": {"agree": 12, "disagree": 0, "too_close_to_tell": 3}, "mean_difference": 0.015, "mean_absolute_difference_as_percent_of_the_mean_size": 4.4, "mean_absolute_difference_in_changes_between_members_as_percent_of_their_mean_size": 3.7}, "HSE06 against r²SCAN": {"on_each_member's_sign": {"agree": 6, "disagree": 0}, "on_each_pair's_order": {"agree": 11, "disagree": 0, "too_close_to_tell": 4}, "mean_difference": 0.005, "mean_absolute_difference_as_percent_of_the_mean_size": 3.4, "mean_absolute_difference_in_changes_between_members_as_percent_of_their_mean_size": 9.5}}}, {"quantity": "the mean over a film of the binding energy of O 1s less Zn 2p's, less the same in crystalline ZnO, in eV", "methods_and_checks": ["Plane-wave PAW DFT in VASP 6.6.1, with the potentials In_d, Ga_d_GW, Zn, O and H, at 450 eV, in a periodic amorphous cell of about 72 metal atoms, made self-consistent at the one k-point (¼, ¼, ¼). Each run begins with a rough one in PBEsol, which in a charged cell gives a BRMIX warning, as it starts from neutral atoms. Every run is a single point at a structure that r²SCAN relaxed in our DFT code, in a cell that a learned potential had quenched. r²SCAN and LAK are meta-GGAs, and HSE06 is a screened hybrid. A shift is a core electron's binding energy, as XPS sees it, less its element's mean in the perfect cell. An initial-state shift has no hole, and is that of the depth of r²SCAN's 1s level, for the metals too. A shift with the hole comes from the cost in total energy of taking an electron from one atom's O 1s, In 3d, Ga 2p or Zn 2p shell and out of the cell, while the valence electrons relax, without spin, and the atoms and the other core electrons are held. That cost less the 1s level's depth is set against its mean over eight O, or two atoms of that metal, drawn at random from the perfect cell, and the difference is added to the initial-state shift. So a cell's drawn atoms of one element have the same mean shift in every method, and the methods' agreement on the metals is partly by construction. The crystals were relaxed in r²SCAN in VASP, and then run likewise. In, Ga and Zn count as bonded to O within 2.65, 2.35 and 2.5 Å, and to H within 2.45, 2.2 and 2.25, and H to O within 1.3. An initial-state shift can have the wrong sign beside a defect: in our first 450 or so defects, r²SCAN's hole added 0.4 to 1.0 eV at a hydroxyl, and took 0.3 to 1.0 eV from a metal with trapped electrons, 0.2 ± 0.1 from a hydride's metal and 0.1 ± 0.2 from an O beside a vacancy. Beside a charged defect that was alone, with no free carriers, the shifts would be roughly 0.2 eV higher for each positive charge and lower for each negative one, which can be 100% of them, and that isn't added. The few drawn atoms leave the zero of the shifts with a hole unsure by about 0.04 eV, or 8% of a shift of 0.5 eV. In five defects' cells, a cutoff of 600 eV or four k-points moved r²SCAN's shifts by at most 0.01 eV, or 2% of their mean size. Between gases, such shifts were within about 5% of those of PySCF with all electrons, though each metal had only two or three gases. No larger cell was tried, and no second code has repeated a film. Against hydroxyls' measured O 1s shifts in eight crystalline hydroxides and oxyhydroxides, r²SCAN's were 14% (0.16 eV) off on average, mostly too small, which passes our bar of 25%. LAK's and HSE06's were 12% off. In amorphous InGaZnO₄, ZnGa₂O₄ and ZnAl₂O₄, seven separations of O 1s from a metal's line, less the same in that metal's own oxide, were 92% (0.23 eV) off in r²SCAN, which misses that bar, though the sources themselves scatter by 0.1 to 0.3 eV. The shifts of metal–metal bonds in GaSe and InSe had the right sign and were 33% too small, but are too few for a test. No shift at a vacancy or a hydride was checked. The methods share their atoms, so they can agree on a difference that is only the sample's scatter."], "members": [{"member": "In:Ga:Zn = 0:1:1, cooled at 10 K/ps", "note": "Over 8 values, with a standard error of about 0.03.", "r²SCAN": -0.17, "LAK": -0.15, "HSE06": -0.15}, {"member": "In:Ga:Zn = 1:1:1, cooled at 10 K/ps", "note": "Over 8 values, with a standard error of about 0.04.", "r²SCAN": -0.35, "LAK": -0.33, "HSE06": -0.31}, {"member": "In:Ga:Zn = 2:1:1, cooled at 10 K/ps", "note": "Over 8 values, with a standard error of about 0.03.", "r²SCAN": -0.46, "LAK": -0.42, "HSE06": -0.41}, {"member": "In:Ga:Zn = 3:1:1, cooled at 10 K/ps", "note": "Over 8 values, with a standard error of about 0.03.", "r²SCAN": -0.44, "LAK": -0.42, "HSE06": -0.4}, {"member": "In:Ga:Zn = 4:1:1, cooled at 10 K/ps", "note": "Over 7 values, with a standard error of about 0.03.", "r²SCAN": -0.53, "LAK": -0.51, "HSE06": -0.48}, {"member": "In:Ga:Zn = 10:1:1, cooled at 30 K/ps", "note": "Over 7 values, with a standard error of about 0.04.", "r²SCAN": -0.55, "LAK": -0.51, "HSE06": -0.48}], "agreement": {"margin": 0.06, "all methods": {"on_each_member's_sign": {"agree": 6, "disagree": 0}, "on_each_pair's_order": {"agree": 13, "disagree": 0, "too_close_to_tell": 2}}, "LAK against r²SCAN": {"on_each_member's_sign": {"agree": 6, "disagree": 0}, "on_each_pair's_order": {"agree": 13, "disagree": 0, "too_close_to_tell": 2}, "mean_difference": 0.0267, "mean_absolute_difference_as_percent_of_the_mean_size": 6.4, "mean_absolute_difference_in_changes_between_members_as_percent_of_their_mean_size": 6.5}, "HSE06 against r²SCAN": {"on_each_member's_sign": {"agree": 6, "disagree": 0}, "on_each_pair's_order": {"agree": 13, "disagree": 0, "too_close_to_tell": 2}, "mean_difference": 0.045, "mean_absolute_difference_as_percent_of_the_mean_size": 10.8, "mean_absolute_difference_in_changes_between_members_as_percent_of_their_mean_size": 11.8}}}, {"quantity": "the standard deviation over a film of the In 3d shift of an atom drawn at random, with the hole, in eV", "methods_and_checks": ["Plane-wave PAW DFT in VASP 6.6.1, with the potentials In_d, Ga_d_GW, Zn, O and H, at 450 eV, in a periodic amorphous cell of about 72 metal atoms, made self-consistent at the one k-point (¼, ¼, ¼). Each run begins with a rough one in PBEsol, which in a charged cell gives a BRMIX warning, as it starts from neutral atoms. Every run is a single point at a structure that r²SCAN relaxed in our DFT code, in a cell that a learned potential had quenched. r²SCAN and LAK are meta-GGAs, and HSE06 is a screened hybrid. A shift is a core electron's binding energy, as XPS sees it, less its element's mean in the perfect cell. An initial-state shift has no hole, and is that of the depth of r²SCAN's 1s level, for the metals too. A shift with the hole comes from the cost in total energy of taking an electron from one atom's O 1s, In 3d, Ga 2p or Zn 2p shell and out of the cell, while the valence electrons relax, without spin, and the atoms and the other core electrons are held. That cost less the 1s level's depth is set against its mean over eight O, or two atoms of that metal, drawn at random from the perfect cell, and the difference is added to the initial-state shift. So a cell's drawn atoms of one element have the same mean shift in every method, and the methods' agreement on the metals is partly by construction. The crystals were relaxed in r²SCAN in VASP, and then run likewise. In, Ga and Zn count as bonded to O within 2.65, 2.35 and 2.5 Å, and to H within 2.45, 2.2 and 2.25, and H to O within 1.3. An initial-state shift can have the wrong sign beside a defect: in our first 450 or so defects, r²SCAN's hole added 0.4 to 1.0 eV at a hydroxyl, and took 0.3 to 1.0 eV from a metal with trapped electrons, 0.2 ± 0.1 from a hydride's metal and 0.1 ± 0.2 from an O beside a vacancy. Beside a charged defect that was alone, with no free carriers, the shifts would be roughly 0.2 eV higher for each positive charge and lower for each negative one, which can be 100% of them, and that isn't added. The few drawn atoms leave the zero of the shifts with a hole unsure by about 0.04 eV, or 8% of a shift of 0.5 eV. In five defects' cells, a cutoff of 600 eV or four k-points moved r²SCAN's shifts by at most 0.01 eV, or 2% of their mean size. Between gases, such shifts were within about 5% of those of PySCF with all electrons, though each metal had only two or three gases. No larger cell was tried, and no second code has repeated a film. Against hydroxyls' measured O 1s shifts in eight crystalline hydroxides and oxyhydroxides, r²SCAN's were 14% (0.16 eV) off on average, mostly too small, which passes our bar of 25%. LAK's and HSE06's were 12% off. In amorphous InGaZnO₄, ZnGa₂O₄ and ZnAl₂O₄, seven separations of O 1s from a metal's line, less the same in that metal's own oxide, were 92% (0.23 eV) off in r²SCAN, which misses that bar, though the sources themselves scatter by 0.1 to 0.3 eV. The shifts of metal–metal bonds in GaSe and InSe had the right sign and were 33% too small, but are too few for a test. No shift at a vacancy or a hydride was checked. The methods share their atoms, so they can agree on a difference that is only the sample's scatter."], "members": [{"member": "In:Ga:Zn = 1:1:1, cooled at 10 K/ps", "note": "Over 16 values, with a standard error of about 0.05.", "r²SCAN": 0.29, "LAK": 0.31, "HSE06": 0.31}, {"member": "In:Ga:Zn = 2:1:1, cooled at 10 K/ps", "note": "Over 16 values, with a standard error of about 0.06.", "r²SCAN": 0.31, "LAK": 0.31, "HSE06": 0.32}, {"member": "In:Ga:Zn = 3:1:1, cooled at 10 K/ps", "note": "Over 16 values, with a standard error of about 0.05.", "r²SCAN": 0.25, "LAK": 0.26, "HSE06": 0.26}, {"member": "In:Ga:Zn = 4:1:1, cooled at 10 K/ps", "note": "Over 14 values, with a standard error of about 0.05.", "r²SCAN": 0.27, "LAK": 0.27, "HSE06": 0.27}, {"member": "In:Ga:Zn = 10:1:1, cooled at 30 K/ps", "note": "Over 14 values, with a standard error of about 0.03.", "r²SCAN": 0.17, "LAK": 0.17, "HSE06": 0.18}], "agreement": {"margin": 0.08, "all methods": {"on_each_member's_sign": {"agree": 5, "disagree": 0}, "on_each_pair's_order": {"agree": 3, "disagree": 0, "too_close_to_tell": 7}}, "LAK against r²SCAN": {"on_each_member's_sign": {"agree": 5, "disagree": 0}, "on_each_pair's_order": {"agree": 3, "disagree": 0, "too_close_to_tell": 7}, "mean_difference": 0.006, "mean_absolute_difference_as_percent_of_the_mean_size": 2.3, "mean_absolute_difference_in_changes_between_members_as_percent_of_their_mean_size": null}, "HSE06 against r²SCAN": {"on_each_member's_sign": {"agree": 5, "disagree": 0}, "on_each_pair's_order": {"agree": 3, "disagree": 0, "too_close_to_tell": 7}, "mean_difference": 0.01, "mean_absolute_difference_as_percent_of_the_mean_size": 3.9, "mean_absolute_difference_in_changes_between_members_as_percent_of_their_mean_size": null}}}, {"quantity": "the mean over a film of the binding energy of O 1s less In 3d's, less the same in crystalline In₂O₃, in eV", "methods_and_checks": ["Plane-wave PAW DFT in VASP 6.6.1, with the potentials In_d, Ga_d_GW, Zn, O and H, at 450 eV, in a periodic amorphous cell of about 72 metal atoms, made self-consistent at the one k-point (¼, ¼, ¼). Each run begins with a rough one in PBEsol, which in a charged cell gives a BRMIX warning, as it starts from neutral atoms. Every run is a single point at a structure that r²SCAN relaxed in our DFT code, in a cell that a learned potential had quenched. r²SCAN and LAK are meta-GGAs, and HSE06 is a screened hybrid. A shift is a core electron's binding energy, as XPS sees it, less its element's mean in the perfect cell. An initial-state shift has no hole, and is that of the depth of r²SCAN's 1s level, for the metals too. A shift with the hole comes from the cost in total energy of taking an electron from one atom's O 1s, In 3d, Ga 2p or Zn 2p shell and out of the cell, while the valence electrons relax, without spin, and the atoms and the other core electrons are held. That cost less the 1s level's depth is set against its mean over eight O, or two atoms of that metal, drawn at random from the perfect cell, and the difference is added to the initial-state shift. So a cell's drawn atoms of one element have the same mean shift in every method, and the methods' agreement on the metals is partly by construction. The crystals were relaxed in r²SCAN in VASP, and then run likewise. In, Ga and Zn count as bonded to O within 2.65, 2.35 and 2.5 Å, and to H within 2.45, 2.2 and 2.25, and H to O within 1.3. An initial-state shift can have the wrong sign beside a defect: in our first 450 or so defects, r²SCAN's hole added 0.4 to 1.0 eV at a hydroxyl, and took 0.3 to 1.0 eV from a metal with trapped electrons, 0.2 ± 0.1 from a hydride's metal and 0.1 ± 0.2 from an O beside a vacancy. Beside a charged defect that was alone, with no free carriers, the shifts would be roughly 0.2 eV higher for each positive charge and lower for each negative one, which can be 100% of them, and that isn't added. The few drawn atoms leave the zero of the shifts with a hole unsure by about 0.04 eV, or 8% of a shift of 0.5 eV. In five defects' cells, a cutoff of 600 eV or four k-points moved r²SCAN's shifts by at most 0.01 eV, or 2% of their mean size. Between gases, such shifts were within about 5% of those of PySCF with all electrons, though each metal had only two or three gases. No larger cell was tried, and no second code has repeated a film. Against hydroxyls' measured O 1s shifts in eight crystalline hydroxides and oxyhydroxides, r²SCAN's were 14% (0.16 eV) off on average, mostly too small, which passes our bar of 25%. LAK's and HSE06's were 12% off. In amorphous InGaZnO₄, ZnGa₂O₄ and ZnAl₂O₄, seven separations of O 1s from a metal's line, less the same in that metal's own oxide, were 92% (0.23 eV) off in r²SCAN, which misses that bar, though the sources themselves scatter by 0.1 to 0.3 eV. The shifts of metal–metal bonds in GaSe and InSe had the right sign and were 33% too small, but are too few for a test. No shift at a vacancy or a hydride was checked. The methods share their atoms, so they can agree on a difference that is only the sample's scatter."], "members": [{"member": "In:Ga:Zn = 1:1:1, cooled at 10 K/ps", "note": "Over 8 values, with a standard error of about 0.03.", "r²SCAN": 0.14, "LAK": 0.14, "HSE06": 0.11}, {"member": "In:Ga:Zn = 2:1:1, cooled at 10 K/ps", "note": "Over 8 values, with a standard error of about 0.02.", "r²SCAN": 0.03, "LAK": 0.03, "HSE06": 0.01}, {"member": "In:Ga:Zn = 3:1:1, cooled at 10 K/ps", "note": "Over 8 values, with a standard error of about 0.02.", "r²SCAN": 0.0, "LAK": 0.0, "HSE06": -0.02}, {"member": "In:Ga:Zn = 4:1:1, cooled at 10 K/ps", "note": "Over 7 values, with a standard error of about 0.03.", "r²SCAN": 0.0, "LAK": 0.0, "HSE06": -0.02}, {"member": "In:Ga:Zn = 10:1:1, cooled at 30 K/ps", "note": "Over 7 values, with a standard error of about 0.02.", "r²SCAN": -0.09, "LAK": -0.09, "HSE06": -0.1}], "agreement": {"margin": 0.04, "all methods": {"on_each_member's_sign": {"agree": 2, "disagree": 0, "too_close_to_tell": 3}, "on_each_pair's_order": {"agree": 7, "disagree": 0, "too_close_to_tell": 3}}, "LAK against r²SCAN": {"on_each_member's_sign": {"agree": 2, "disagree": 0, "too_close_to_tell": 3}, "on_each_pair's_order": {"agree": 7, "disagree": 0, "too_close_to_tell": 3}, "mean_difference": 0.0, "mean_absolute_difference_as_percent_of_the_mean_size": 0.0, "mean_absolute_difference_in_changes_between_members_as_percent_of_their_mean_size": 0.0}, "HSE06 against r²SCAN": {"on_each_member's_sign": {"agree": 2, "disagree": 0, "too_close_to_tell": 3}, "on_each_pair's_order": {"agree": 7, "disagree": 0, "too_close_to_tell": 3}, "mean_difference": -0.02, "mean_absolute_difference_as_percent_of_the_mean_size": 38.5, "mean_absolute_difference_in_changes_between_members_as_percent_of_their_mean_size": 8.2}}}]}